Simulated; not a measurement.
{"formula": "BaZrN2", "space_group": "P4/nmm", "property": "point defect", "of": {"defect": "interstitial Ba"}, "method": {"name": "HSE06 supercell at one k-point, with the atoms held where r²SCAN left them after a search in PBEsol, and corrected for its size", "program": "VASP 6.6.1, with our DFT code for the band gap and the permittivities, and pydefect 0.10.1 for the correction", "known_error": "This sort of defect wasn't checked systematically, but donors' levels deeper than 0.1 eV were 0.3 eV from measured ones on average, and anion vacancies' 0.5 eV."}, "notes": ["Charges from +2 to 0 were calculated, in a supercell of 64 atoms whose images lie 11.8 Å apart. There, at one mean-value k-point, away from Γ, VASP relaxed six defect structures with PBEsol, and then, with r²SCAN, the best at each charge that the defect held. A relaxation stops, often at its first step in the second functional, once it is predicted to gain under 4 meV more in the first or 8 meV in the second, and that gain is counted. One that runs out of steps may have up to 50 meV left. The size correction (after Kumagai and Oba) uses a static permittivity of 22 to 34 by axis.", "Only its likeliest places were calculated, so a lower one may have been missed. Only the nearest neighbours are listed, so longer bonds may be left out.", "A shallow level's depth isn't the hybrid's own, since the model takes its mass and permittivity from the study in r²SCAN.", "The remaining notes are on the crystal's structure and ground state.", "The gap in r²SCAN is typically 20 to 30% too narrow, by our tests."], "caution": "Some of these results are doubtful; see the notes after them.", "structure": {"origin_choice": 2, "cell": {"a": 4.17, "c": 8.404}, "sites": [["Ba", "2c", 0.25, 0.25, 0.3481], ["Zr", "2c", 0.25, 0.25, 0.9124], ["N", "2a", 0.75, 0.25, 0], ["N", "2c", 0.25, 0.25, 0.6755]], "relaxed_in": "r²SCAN", "starting_structure": "a calculated one from the Materials Project"}, "values": {"host_band_gap_eV": 2.07, "stable_charges": [2, 1, 0], "further_charges_may_be_stable": true, "transition_levels": [{"charges": "+2/+1", "above_valence_band_eV": 2.05, "below_conduction_band_eV": 0.02, "kind": "shallow donor"}, {"charges": "+1/0", "above_valence_band_eV": 2.07, "below_conduction_band_eV": 0.0, "kind": "shallow donor"}]}, "ground_state": {"method": "r²SCAN", "program": "our DFT code", "energy_above_hull_meV_per_atom": 0, "magnetic_order": "none"}, "notes_on_the_results": {"notes": ["VASP then ran HSE06 on two of the defect's structures and on the perfect cell, with the atoms held. Those are the states that were stable in r²SCAN or might become so, and the hybrid hasn't tested any other charge. The valence-band top is the perfect cell's highest level, moved by r²SCAN's step from its k-point to the true top, and the gap of 2.1 eV is HSE06's by our DFT code.", "As the Fermi level rises through the gap, the defect's charge goes from +2 to +1, then 0. (+2/+1) is shallow: no deeper state of its electron was found, and a hydrogen-like model with a calculated band mass of 0.33 free-electron masses binds it by roughly 0.021 eV. (+1/0) is shallow: no deeper state of its electron was found, and a hydrogen-like model with a calculated band mass of 0.33 free-electron masses binds it by under 0.01 eV. No negative state was found to be stable in the gap.", "Counting from the valence-band top, the study from r²SCAN's energies, in the same gap, has (+2/+1) shallow, about 0.021 eV from the conduction-band bottom by a hydrogen-like model; (+1/0) shallow, under 0.01 eV from the conduction-band bottom by a hydrogen-like model.", "At a charge of +2, it has 4 N at 2.58 Å and 4 Ba at 3.05 Å.", "In HSE06 some of the charge is in a band at a charge of +1, so that state is left out.", "No run was made at a negative charge, since the search stops where PBEsol shows no level of the defect's own for more electrons, so such a state isn't ruled out.", "These further numbers aren't settled. A state at a charge of +1 isn't counted, since some of the charge is in a band. If it is counted, then by HSE06's own states, at +2 and +1, (+2/+1) lies 0.09 eV inside the conduction band. The energy of so spread an electron depends on the cell. At its one k-point, the perfect crystal's lowest empty level lies 0.47 eV above the conduction-band bottom, and the electron gains up to 0.11 eV by exchange with itself.", "The remaining notes are on the crystal's structure and ground state.", "Learned potentials relaxed some other structures of this formula and put them higher, and DFT didn't calculate them, so one may still be lower."]}, "run_times": {"this_property": ["Our DFT code, r²SCAN single point (8 atoms, 64 k-points): 3 s on 4 vCPUs (Intel Xeon 6975P-C).", "Our DFT code, HSE06 single point with band energies (8 atoms, 128 k-points, bands at 1 k-point): 24 s on 16 vCPUs (AMD EPYC).", "Our DFT code, r²SCAN single point with band energies (8 atoms, 128 k-points, bands at 4 k-points): 4 s on 4 vCPUs (Intel Xeon 6975P-C).", "Our DFT code, r²SCAN DFPT Γ-point phonons, permittivity and Born charges with their ground state (8 atoms, 144 k-points, further k-points of its own for the field's response): 68 s on 4 vCPUs (Intel Xeon 6975P-C).", "pydefect, finite-size charge corrections, 7 runs: 2 s each on 4 vCPUs, summing to 14 s.", "Its runs, timed or not, include those on the perfect crystal, and the semilocal search for the defect's structures."]}}